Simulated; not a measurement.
{"formula": "YBiTe3", "space_group": "P2_1/m", "property": "band gap under pressure", "method": {"name": "r²SCAN+rVV10, from cells of slightly less and more volume with the shape and atoms relaxed, at 0 K", "program": "our DFT code", "known_error": "In our tests of r²SCAN on nine mostly stiff crystals without moments, the gap's dE/d ln V was on average 1.0 eV from the measured one and its dE/dP 7 meV per GPa, though a soft crystal's error per GPa can be many times that."}, "notes": ["The remaining notes are on the crystal's structure and ground state.", "The ground state's two gaps alone don't show whether spin–orbit coupling has inverted the bands.", "Without spin–orbit coupling, the gap in r²SCAN+rVV10 of a compound of Pb, Bi or Po can be far wider than the real one, as it is in PbTe and Bi₂Te₃.", "With spin–orbit coupling a gap in r²SCAN+rVV10 is usually too narrow, unless the bands are inverted, so it needn't be nearer the real one than the gap without."], "caution": "Some of these results are doubtful; see the notes after them.", "values": {"gap_slope_with_pressure_meV_per_GPa": -65.7, "gap_slope_with_log_volume_eV": 1.82, "least_direct_gap_slope_with_log_volume_eV": null, "hydrostatic_bulk_modulus_GPa": 27.6}, "structure": {"cell": {"a": 7.573, "b": 4.362, "c": 11.111, "beta": 101.67}, "sites": [["Y", "2e", 0.2341, 0.25, 0.4897], ["Bi", "2e", 0.3564, 0.25, 0.8558], ["Te", "2e", 0.5407, 0.25, 0.3454], ["Te", "2e", 0.7558, 0.25, 0.9869], ["Te", "2e", 0.9704, 0.25, 0.6698]], "relaxed_in": "r²SCAN+rVV10", "starting_structure": "a calculated one from the Alexandria database"}, "ground_state": {"method": "r²SCAN+rVV10", "program": "our DFT code", "energy_above_hull_meV_per_atom": 32, "band_gap_eV": 1.23, "band_gap_with_spin_orbit_eV": 0.34, "magnetic_order": "none"}, "repeats": [{"of": "a calculation under pressure", "report": ["Where the record gives no value, any figure that this repeat has for it isn't a value either.", "This is VASP's calculation of the response to pressure, in r²SCAN+rVV10, after the crystal was relaxed again.", "Under pressure: with 2% less and more volume (steps of 0.02 in ln V), and the shape and atoms relaxed, the pressure changes by +0.59 and −0.52 GPa, which is a bulk modulus of 27.6 GPa.", "The r²SCAN+rVV10 gap changes by −38 meV when squeezed and by +32 meV when stretched, so dE/d ln V is 1.76 eV and dE/dP is −63.8 meV per GPa.", "The least direct gap changes by −29 meV when squeezed and by +21 meV when stretched, so its dE/d ln V is 1.26 eV and its dE/dP is −45.6 meV per GPa.", "To allow for noise, this repeat takes a kink 1.5 times as large as a first run would. It may leave a strained cell's shape less fully relaxed, and doesn't refine its search for the band edges."], "run_times": {"this_calculation": ["The learned potential PET-OMat, finite-difference Hessian to precondition DFT's relaxation, 4 runs (10 atoms): 6 s each on 4 vCPUs (AMD EPYC), summing to 24 s."]}}], "notes_on_the_results": {"notes": ["With 2% less and more volume (steps of 0.02 in ln V), and the shape and atoms relaxed, the pressure changes by +0.59 and −0.52 GPa, which is a bulk modulus of 27.6 GPa. Each 1% of volume changes a by 0.40%, b by 0.24% and c by 0.39%, and the angles too.", "The r²SCAN+rVV10 gap changes by −40 meV when squeezed and by +33 meV when stretched, so dE/d ln V is 1.82 eV and dE/dP is −65.7 meV per GPa.", "The least direct gap changes by −31 meV when squeezed and by +19 meV when stretched. Those make no single slope. The squeezed side alone gives a dE/d ln V of 1.54 eV and the stretched side 0.94, and neither counts as a result.", "Spin–orbit coupling more than halves the gap in r²SCAN+rVV10, so these values, which leave it out, may be far off.", "The remaining notes are on the crystal's structure and ground state.", "Another structure of this formula, one from the Materials Project in space group R3m, lies 6 meV per atom below the crystal."]}, "run_times": {"this_property": ["Our DFT code, r²SCAN+rVV10 relaxation in a fixed cell, 7 runs (10 atoms, 120 k-points): from 16 s (3 steps) to 34 s (6 steps) on 16 vCPUs (Intel Xeon), summing to 2.9 min.", "Our DFT code, r²SCAN+rVV10 single point with band energies, 2 runs (10 atoms, 30 k-points): 5 s (bands at 34 k-points) and 5 s (bands at 35 k-points) on 16 vCPUs (Intel Xeon).", "Our DFT code, r²SCAN+rVV10 single point with band energies (10 atoms, 24 k-points, bands at 33 k-points): 21 s on 4 vCPUs (Intel Xeon).", "Together these used 50 vCPU-minutes."]}}